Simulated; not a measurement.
{"material": "amorphous Ti₄₃Zr₃₀Si₂₇", "nominal_atomic_percent": {"Si": 27.0, "Ti": 43.0, "Zr": 30.0}, "how_its_cells_were_made": "The learned potential PET-MAD-S 1.6 cooled 6 melts of about 100 atoms (starting temperature 2300 to 2600 K) at 25 to 28 K/ps, with its pressure corrected to DFT's, to 45% of their starting temperature, and then to 300 K in a few ps. VASP, in r²SCAN at one k-point, without spin, then relaxed each glass's atoms and volume at 0 K. So fast a quench leaves more disorder than a real glass has, and the composition may really crystallise or unmix.", "cell": "Number 6 of 6. One cell's values scatter about the glass's.", "atoms_in_the_cell": {"Si": 27, "Ti": 43, "Zr": 30}, "structure": {"method": "A learned potential's quench, relaxed in r²SCAN by VASP.", "cubic_cell_side_angstrom": 12.165, "positions_angstrom": {"Si": [[1.03, 10.37, 6.36], [4.35, 9.94, 5.25], [4.71, 1.66, 5.61], [1.31, 7.74, 10.76], [7.48, 11.99, 5.69], [3.05, 3.51, 10.88], [8.55, 0.17, 11.16], [10.24, 8.91, 2.09], [1.82, 11.77, 11.58], [11.84, 4.73, 3.51], [11.29, 1.51, 1.28], [10.25, 4.94, 10.64], [7.87, 7.15, 0.43], [3.4, 6.38, 3.44], [0.26, 5.44, 7.79], [10.77, 10.3, 9.53], [6.93, 4.0, 2.58], [6.98, 7.56, 4.17], [6.5, 2.23, 11.77], [8.77, 8.98, 8.8], [10.85, 0.32, 3.26], [7.19, 4.85, 7.81], [6.01, 5.81, 11.46], [1.41, 1.91, 7.51], [3.64, 8.54, 9.82], [1.73, 9.47, 2.33], [9.88, 2.16, 7.87]], "Ti": [[3.16, 1.65, 2.93], [11.68, 0.26, 7.97], [0.36, 7.94, 6.49], [9.9, 4.79, 8.14], [5.68, 1.67, 1.98], [1.89, 1.42, 9.85], [4.11, 1.31, 11.71], [0.55, 2.36, 3.26], [0.84, 11.91, 1.89], [1.5, 2.16, 0.44], [11.93, 10.02, 3.97], [6.85, 5.1, 4.98], [9.76, 11.38, 1.26], [4.73, 3.92, 0.72], [11.82, 2.98, 9.34], [2.47, 4.16, 8.37], [8.09, 4.57, 0.28], [6.28, 0.67, 9.67], [2.16, 4.32, 2.18], [9.51, 8.36, 4.46], [7.06, 2.22, 4.44], [4.05, 1.86, 8.16], [0.48, 0.5, 5.24], [5.41, 11.83, 3.93], [2.45, 2.73, 5.41], [9.24, 10.63, 4.21], [12.06, 7.28, 3.07], [2.32, 6.93, 8.28], [6.23, 9.46, 8.78], [3.53, 6.17, 11.03], [5.43, 11.54, 7.17], [2.19, 8.39, 4.69], [4.56, 3.99, 3.92], [3.66, 11.55, 1.58], [8.89, 3.83, 5.91], [6.81, 9.56, 5.81], [2.84, 12.08, 6.79], [3.43, 9.34, 7.42], [2.48, 11.29, 4.08], [9.72, 3.13, 3.5], [2.86, 9.47, 12.11], [4.76, 4.14, 6.7], [8.01, 0.16, 3.08]], "Zr": [[5.31, 6.72, 8.72], [2.06, 7.01, 1.17], [4.73, 7.13, 5.68], [1.24, 10.06, 9.25], [12.04, 9.59, 0.1], [8.6, 11.76, 8.41], [11.21, 4.1, 0.89], [11.73, 3.29, 6.14], [8.87, 9.55, 11.43], [8.7, 2.74, 10.15], [5.69, 6.34, 2.02], [7.03, 2.14, 7.34], [10.69, 6.92, 0.22], [10.48, 9.9, 6.78], [0.85, 5.08, 10.73], [8.65, 1.96, 1.16], [9.79, 0.99, 5.57], [1.76, 5.47, 5.35], [11.11, 7.51, 9.2], [5.56, 3.75, 9.78], [4.01, 11.23, 9.83], [7.5, 9.28, 2.15], [5.63, 8.52, 11.69], [4.45, 8.98, 2.74], [8.21, 7.2, 6.82], [6.34, 11.55, 0.38], [10.67, 6.06, 5.57], [8.15, 6.54, 9.94], [9.02, 6.06, 2.82], [11.29, 0.37, 11.03]]}}, "density": {"method": "The volume that VASP's r²SCAN gave after the learned potential's quench.", "known_error": "Against 31 measured amorphous metals it was 3% high on average, and its root-mean-square error in a change was 9%.", "g_per_cm3": 5.12}, "resistivity": {"method": "Calculated by the Kubo–Greenwood formula, in r²SCAN without spin, by our plane-wave PAW DFT code, at 500 eV on a shifted 3×3×3 mesh. The formula's delta function is broadened to a half-width of 0.1 eV at 1/e of its height. The conductivity is averaged over the axes. The structure is VASP's relaxed one, with no thermal motion, so the temperature enters only by the Fermi function. Spin–orbit coupling, localisation beyond the cell, and a real sample's impurities, voids and surfaces are left out.", "known_error": "It narrowly missed our bar on 93 measured amorphous metals with under 40% of Mn, Fe and Co. It was about 10% low on average, and the root-mean-square error of the logarithm was 26% (32% among films), against 53% for one constant. By a split made afterwards, the 71 that are based on transition metals give 21% against 28%, with 83% of clearly different pairs in the right order, where our bar is 85%. All ten that measure over 300 µΩ cm came out at 0.4 to 0.7 of that. Only one of the 93 held nitrogen, and none was a boride or phosphide of an early transition metal.", "at_300_k_microohm_cm": 203.0, "at_other_broadenings_microohm_cm": {"0.05 eV": 206.0, "0.2 eV": 195.0, "0.4 eV": 191.0}, "notes_on_the_results": {"cautions": ["The ten checked alloys that were calculated at over 200 µΩ cm came out at 0.5 to 1.4 of their measured values, and mostly too low."]}}, "density_of_states": {"method": "Our sums over the same levels, in r²SCAN without spin, by our plane-wave PAW DFT code, each broadened by exp(−x²/s²) with s = 0.15 eV, and counting both spins.", "known_error": "It wasn't checked against measurements. A measured Sommerfeld coefficient is larger than the bare one, by the electrons' coupling to vibrations and spins.", "at_the_fermi_level_per_ev_and_atom": 0.9}, "run_times": ["r²SCAN ground state and Kubo–Greenwood sums in our DFT code (100 atoms): 236 s on 16 vCPUs (AMD EPYC)."]}